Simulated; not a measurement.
{"formula": "CsCrN2", "space_group": "Fd-3m", "property": "magnetic ground state among collinear orders", "method": {"name": "r²SCAN", "program": "dft", "known_error": "On metals of V to Ni other than oxides and halides in our tests, it told rightly whether a magnet has a net moment or is an antiferromagnet in 82 of 96, made strong magnets' net moments 14% too large on average, and gave moments to 13 of 22 that have no magnetic order. Its competing phases and elements may have used any of our builds. Put on one zero, their energies agreed within 0.13 meV per atom in nine of ten, but about one magnetic run in fifty ended in another state."}, "notes": ["The moments are spins alone, and a site's is that within a sphere whose radius is about 0.4 of its atom's shortest bond.", "The polarisation is averaged over about 0.1 eV.", "Moments that are too large can reverse the polarisation's sign, as they do in iron.", "In our tests r²SCAN made most magnetic metals' net moments too large, a few by over half. A weak moment can be several times too large, and even a large one may not be real."], "caution": "Some of these results are doubtful; see the notes after them.", "values": {"magnetic_order": "ferromagnetic", "kind_of_order_is_decided_in_this_method": true, "net_moment_μB_per_formula_unit": 0.99, "magnetisation_T": 0.17, "site_moments_μB": {"Cr": 0.99, "N": -0.14}, "spin_polarisation_at_fermi_level_percent": 81, "list_of_orders": [{"order": "parallel spins", "energy_meV_per_magnetic_atom": 0}, {"order": "spins opposed in 1/4 of the Cr–Cr pairs at 3.55 Å and 7/12 at 6.80 Å (0.6 μB on Cr)", "energy_meV_per_magnetic_atom": 15.9}, {"order": "spins opposed in 1/4 of the Cr–Cr pairs at 3.55 Å and 3/4 at 6.80 Å (0.4 μB on Cr)", "energy_meV_per_magnetic_atom": 38}, {"order": "no moments", "energy_meV_per_magnetic_atom": 40}]}, "structure": {"origin_choice": 2, "cell": {"a": 8.196}, "sites": [["Cs", "8a", 0.125, 0.125, 0.125], ["Cr", "8b", 0.375, 0.375, 0.375], ["N", "16d", 0.5, 0.5, 0.5]], "relaxed_in": "r²SCAN", "starting_structure": "a calculated one, made by putting other elements into a structure from the Materials Project or the Crystallography Open Database and relaxing it with the learned potential PET-OMat"}, "ground_state": {"method": "r²SCAN", "program": "dft", "energy_above_hull_meV_per_atom": 0}, "notes_on_the_results": {"notes": ["By their coarse meshes of k-points, the list's energies can be several meV off.", "The pairs that N bridges at over 140° are Cr–N–Cr at 3.55 Å (180°).", "This is the lowest state found from 12 collinear starts. The list's distances and energies, per Cr, are from rougher runs with fewer k-points, on the structure relaxed from parallel spins. With the two compared states relaxed and with the full k-points, the best other state of short period (spins opposed in 1/4 of the pairs at 3.55 Å and 3/4 at 6.80 Å) lies 29 meV per Cr higher. An order that turns over less often, as with two layers up and two down, or unevenly, as with one spin in four, lies closer to parallel spins, at +15.6 meV per Cr with the full k-points, but isn't counted as the best other state.", "The Cr ions lie on a symmetry axis and, by a rough count from the net moment, may have their d level partly filled, and no run started from a Jahn–Teller distortion that alternates from ion to ion. So r²SCAN could have missed a gap that needs such a distortion, or an order of the orbitals or charges.", "The minority spin has a gap of 1.29 eV, with the Fermi level within 0.05 eV of its upper edge.", "Without a U, r²SCAN may turn an insulating nitride with moments into a metal: in our tests HSE06 opened a gap of over 0.3 eV in 12 of 40 such metals."]}}